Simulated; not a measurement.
{"series": "WCl6* + H* → WCl5* + HCl* on tetragonal WSi₂(112)", "what_changes": "the layer that covers the face", "about": "These values are gathered from the members' own records, and the series may have further members that aren't given here. A pair of members is compared in the methods that have both. The methods disagree on it if two put it in opposite orders, each by more than any stated margin, and it's otherwise too close to tell if one is within that margin. Signs are counted likewise. A percentage is null where the mean size is within the margin. Agreement between methods doesn't show that they're right.", "quantities": [{"quantity": "the top above the reactants, in eV", "methods_and_checks": ["Plane-wave PAW DFT. rev-vdW-DF2 made the structures and vibrations, from starts that learned potentials proposed, and r²SCAN+rVV10, optB88-vdW and RPBE are single points on those structures. optB88-vdW is close kin to rev-vdW-DF2, so their agreement shows little. RPBE has no dispersion, so it binds large fragments too weakly, to the slab and to each other. A star marks what is adsorbed. Energies are electronic, with no zero-point energy unless they say so. PET-MAD ran with D3 dispersion. A covered cell keeps its whole layer, and no barrier to getting through that is counted. Against 15 barriers of small molecules on Ru, Rh, Ir and NiAl, derived from measurements (three are those of functionals that match molecular beams, one of them RPBE), the mean absolute error was 0.41 eV (46% of the mean size) in rev-vdW-DF2, 0.50 (55%) in r²SCAN+rVV10, 0.35 (39%) in optB88-vdW and 0.16 (18%) in RPBE. On average rev-vdW-DF2 put the 7 from the gas 0.56 eV (77%) too low, the 5 splittings on the surface 0.29 eV (31%) too low and the 3 recombinations 0.28 eV (22%) too high. In rev-vdW-DF2, 29 differences between them of over 0.2 eV (0.87 on average) were 58% off, and 86% had the right sign. So rev-vdW-DF2 missed our pass mark (0.2 eV and 25%, with differences under 50% off and 85% right in sign). RPBE met it. Trends between faces are barely tested. No measured case had a halogen, a precursor or a large ligand, or was on Mo or a silicide. That check is of clean faces. Among spectators only two values were checked, water's binding among O on Ru and CO's barrier to burning among O on Rh (with 0.44 of a layer, against the measured 0.5), and the mean absolute error was 0.18 eV (20% of the mean size) in rev-vdW-DF2, 0.33 (37%) in r²SCAN+rVV10, 0.18 (21%) in optB88-vdW and 0.27 (30%) in RPBE. These are too few for a pass."], "members": [{"member": "none", "note": "On the lowest proposed path DFT couldn't converge this step's saddle, so the barrier is only an estimate, which may be too high or too low.", "r²SCAN+rVV10": 1.33, "optB88-vdW": 1.29, "RPBE": 1.22}, {"member": "H*, 9 in the cell, or 7.2 a nm²", "note": "Its own record lists doubts. ", "rev-vdW-DF2": 2.06, "r²SCAN+rVV10": 2.23, "optB88-vdW": 2.08, "RPBE": 1.91}]}]}